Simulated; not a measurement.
{"defect": "a dangling bond on O, backed by one Si", "passivant": "Cl in place of the O", "place": "5.5 Å into the amorphous SiO₂ from interface 1, strained Si₀.₅Ge₀.₅(001) under SiO₂", "stack": "SiO₂ on strained Si₀.₅Ge₀.₅(001)", "series": ["one dangling bond's passivants (at H115, a dangling bond on O, backed by one Si) in a stack of SiO₂ on strained Si₀.₅Ge₀.₅(001), by the passivant", "Cl in place of the X (X is the site's own atom), at the dangling bond that H115 leaves in a stack of SiO₂ on Si(001) (model 3), and in stacks of the same bonding, by the channel's share of Ge"], "model": "The clean cell has 208 atoms and is 10.9 × 10.9 Å in the plane. It repeats 18 Å of Si₀.₅Ge₀.₅ and 12 Å of amorphous SiO₂, with no vacuum. In the plane the Si₀.₅Ge₀.₅ has r²SCAN's lattice constant of Si (a = 5.444 Å). The alloy is ordered, but its atoms that bond to the film's anions are all Si, and so are those that bear H. Its band edges are those of a 16-atom cell, which in r²SCAN lay within 0.06 eV (about 10% of the gap) of the mean of six random 64-atom ones. The film is one small, fully bonded network of about 2.2 g/cm³, which stands in for the glass. The channel's atoms with one, two and three bonds to O number 2, 5 and 2 at interface 1, and 2, 5 and 0 at interface 2. The cell has the bonds of a model of SiO₂ on Si(001). That is one of 48 networks that were annealed by switching bonds under a model of springs, with six H atoms on chosen sorts of site. The learned potential PET-MAD relaxed the lowest, and r²SCAN chose among eight for a low energy, a clean gap, a small field in the channel and a usual density. The cell was aged until 47 anneals and pushes with PET-MAD proposed nothing that r²SCAN put 0.01 eV lower. r²SCAN then relaxed its atoms and its period. A real interface has many local structures, and this is only one. The disorder of so small a cell leaves a built-in field of about 0.5 V/nm in the film, in HSE06, which shifts its levels with depth.", "method": "Plane-wave PAW DFT in our DFT code, with waves that fade out about a cutoff of 510 eV and end at 561, the one k-point (¼, ¼, ¼) and 0.01 eV of Gaussian smearing. The meta-GGA r²SCAN and the screened hybrid HSE06 each relaxed all the atoms, at a fixed lattice. The learned potential PET-MAD, which knows no charge, relaxed 11 starts of the bare defect and 11 with the passivant, and proposed their forms. Rough neutral single points, and then the relaxed states' orbitals, suggested which charges could be stable with the Fermi level between about -1.6 and 2.5 eV on HSE06's scale below. No charge past ±4 was tried, nor past ±2 in a cell that differs from the clean one only by an O atom or an added H. r²SCAN relaxed the likeliest forms, and any that were built by rule, with the charge +1, 0 or −1 when bare and 0 with the passivant. For the bare neutral, HSE06 also had three starts with the O pushed 0.45 Å aside. HSE06 relaxed the lowest of them, and further starts. Each charge's lowest state was then solved again with a free spin and a search for lower electronic states. A charge counts only if it stays at the defect, and its periodic images are removed by this study's own solution of Komsa and Pasquarello's model for layered dielectrics. The single points are only of the charges that HSE06 holds. So small a cell can't show a shallow level. A layer's band edges are calculated apart, in the same functional on a k-mesh, and lined up by the potential at its inner atoms. They are the bulk material's, and lack a thin layer's confinement, though a monolayer's are those of the lone sheet. A crystal's have r²SCAN's shift from spin–orbit coupling, which nothing else has, and a glass's lie in the tails of its bands. No energy has vibrations or temperature.", "known_errors": "Against 10 measured activation energies of H₂'s reaction with dangling bonds and of the H's loss, with zero-point terms, HSE06 was 0.35 eV off on average (16% of their size). That missed our marks, but beat predicting no change between like cases. The others' mean misses were: HISS 0.36 eV (17%), r²SCAN 0.39 eV (18%). At the Si and Ge of a channel, its barriers counted from H₂ in the gas were on average 0.33 eV too low (21%), and its energies to free an H atom 0.48 eV too high (18%). Some of the measured barriers count from H₂ dissolved in the oxide, which could move that first error by 0.1 eV (6%) either way. Those are all in Si, SiGe, SiC or SiO₂, and no other material's, passivant's or step's energy was checked. r²SCAN's anharmonic X–H stretches were on average 2.6% from 12 measured ones, some of them on free surfaces. That failed our check, as it did no better between like cases than predicting no change. Against 10 measured levels of dangling bonds at Si and SiC under SiO₂, HSE06 was 0.58 eV off on average (28% of the gap). That failed our check, as it did no better between like cases than predicting no change. On Si its +1/0 levels were on average 0.31 eV too low (28%), and its 0/−1 levels 0.13 eV too high (12%). On SiC those of a C adatom over a second-layer C, which may not be the measured centre, were 2.01 eV too high (62%). Against 46 measured levels of main-group defects in bulk crystals, placed in the middle of such stacks' channels, HSE06 gave a value for 43, and was 0.13 eV off on average (7% of the gap). That missed our marks, but beat predicting no change between like cases. Against 24 measured levels of transition metals placed likewise, HSE06 was 0.18 eV off on average (13% of the gap). That passed our check. Against 9 measured levels in insulators, which are less surely assigned, HSE06 gave a value for 7, and was 0.54 eV off on average (8% of the insulator's calculated gap), mostly too low. That missed our marks, but beat predicting no change between like cases. Against 36 measured valence offsets at insulators, HSE06 was 0.73 eV off on average (36% of their size), mostly too low. That missed our marks, but beat predicting no change between like cases. HSE06's isotropic hyperfine couplings were a median of 22% from 9 measured ones. That missed our marks, but beat predicting no change between like cases. This stack's HSE06 barrier for electrons from Si₀.₅Ge₀.₅ into amorphous SiO₂, as a mean over its interfaces, is 0.70 eV (23%) under one laboratory's measurement. A 4×4 k-mesh moved r²SCAN's formation energies of seven defects by up to 0.03 eV (about 1%) in a stack on Si that is 12 Å wide, and a Si vacancy's by 0.18 eV (about 5%) in one of 11 Å. The search for forms had one round unless the method says two, and it can miss a lower one, above all in a glass. After one round, a harder search put some charge over 0.1 eV lower in r²SCAN in 18 of 70 random defects, by 0.55 eV on average (19% of those formation energies) and up to 1.3. After two, a third round did so in 8 of 50 others, by 0.47 eV on average (23% of those formation energies) and up to 1.0. A state with fewer than two unpaired electrons had our DFT code's light search for lower electronic states, and its standard one lowered none of 180 such states. In 139 defects, VASP's r²SCAN levels on the same structures differed by 0.02 eV on average (0.8% of the first layer's HSE06 gap). In 73 cases drawn at random, a wider search from another seed found a passivated form over 0.1 eV lower in r²SCAN for 21, by up to 3.44 eV (74% of its binding energy). In 69 cases, VASP's r²SCAN binding energy on the same structures differed by 0.03 eV on average (0.5%).", "notes": ["Bare: None of the other charges that were tried gave HSE06 a deep level in that range. This cell can't show a shallow level.", "Bare: The defect may have further levels in its own layer's wider gap, since a charge whose orbital lies in the bands of Si₀.₅Ge₀.₅ can't be kept on it here.", "With the passivant: No other charge was run, as no form had an orbital at the defect that could take one in that range. This cell can't show a shallow level.", "With the passivant: The defect may have further levels in its own layer's wider gap, since a charge whose orbital lies in the bands of Si₀.₅Ge₀.₅ can't be kept on it here."], "conventions": "Edges, levels and orbitals count from each functional's own valence edge of Si₀.₅Ge₀.₅, where that layer comes nearest to the bare defect. A built-in field makes that edge vary with depth, which moves any energy that changes the charge. A binding energy is what it takes to remove the passivant, and a reaction energy is negative where passivation gives energy off. An energy at an edge or at mid-gap has the Fermi level there in Si₀.₅Ge₀.₅, and each defect in its lowest held charge. Atoms keep their numbers in the clean stack, added ones follow those, and z runs across the layers. Each near atom is at its periodic image nearest the defect, so a bond may cross the cell's edge. An IAO charge is an atom's charge in our DFT code's intrinsic atomic orbitals.", "band_edges_eV": {"HSE06": {"Si₀.₅Ge₀.₅": {"valence": 0.0, "conduction": 0.74}, "amorphous SiO₂": {"valence": -4.32, "conduction": 3.15}}, "HISS": {"Si₀.₅Ge₀.₅": {"valence": 0.0, "conduction": 0.98}, "amorphous SiO₂": {"valence": -4.86, "conduction": 3.68}}, "TASK": {"Si₀.₅Ge₀.₅": {"valence": 0.0, "conduction": 0.72}, "amorphous SiO₂": {"valence": -4.12, "conduction": 4.38}}, "r²SCAN": {"Si₀.₅Ge₀.₅": {"valence": 0.0, "conduction": 0.42}, "amorphous SiO₂": {"valence": -3.7, "conduction": 2.67}}, "G₀W₀ from HSE06, in the bulk crystal, on HSE06's scale, with no like correction to the defect's levels": {"known_error": "G₀W₀'s edges aren't shown to be better than the hybrids'. It has no vertex terms or vibrations, its gap of Si is 1.41 eV, or 26% over the 1.12 measured at room temperature, and a start from r²SCAN made seven crystals' gaps 6 to 15% narrower.", "Si₀.₅Ge₀.₅": {"valence": -0.55, "conduction": 0.43}}}, "reaction_energy_at_mid-gap_eV": {"exchanging atoms with Cl₂ molecules and O₂ molecules": {"HSE06": -0.16, "HISS": -0.18, "r²SCAN": -0.08}}, "effect on the gap of Si₀.₅Ge₀.₅": {"bare, it has the charge −1 across the gap, as a fixed charge or an ionised acceptor; with the passivant, it is neutral across the gap": ["HSE06", "HISS", "r²SCAN"]}, "lowest_held_charges_as_the_Fermi_level_rises_through_that_gap": {"bare": {"HSE06": ["−1"], "HISS": ["−1"], "TASK": ["−1"], "r²SCAN": ["−1"]}, "passivated": {"HSE06": ["0"], "HISS": ["0"], "r²SCAN": ["0"]}}, "charge_transition_levels_eV": {"bare": "No deep level was found.", "passivated": "No deep level was found."}, "agreement_of_the_functionals": {"all_give_the_reaction_with_the_elements_one_sign": true, "all_give_one_effect_on_the_gap": true}, "bare_at_mid-gap_in_HSE06": [{"charge": "−1", "net_spin_moment_mu_B": 0, "atoms": [{"atom": "O114", "bonds_angstrom": {"Si124": 1.532}, "iao_charge": -1.06, "iao_charge_in_the_clean_stack": -0.86}], "largest_move_of_a_host_atom_angstrom": {"within 5 Å": 0.29, "beyond": 0.19}, "localised_orbitals": [{"eV": -2.23, "spin": "both", "filling": 1.0, "share_on_the_near_atoms": 0.87, "largest_shares": {"O114": 0.64}}, {"eV": -0.67, "spin": "both", "filling": 1.0, "share_on_the_near_atoms": 0.99, "largest_shares": {"O114": 0.84}}, {"eV": -0.64, "spin": "both", "filling": 1.0, "share_on_the_near_atoms": 0.99, "largest_shares": {"O114": 0.83}}], "included_correction_for_periodic_images_eV": 0.17}], "passivated_in_HSE06": [{"charge": "0", "net_spin_moment_mu_B": 0, "atoms": [{"atom": "Cl209", "bonds_angstrom": {"Si124": 2.029}, "iao_charge": -0.31}], "new_bonds_angstrom": {"Si124–Cl209": 2.03}, "largest_move_of_a_host_atom_angstrom": {"within 5 Å": 0.22, "beyond": 0.16}, "included_correction_for_periodic_images_eV": 0.0, "near_atoms_angstrom": {"Cl209": [0.0, 0.0, 0.0], "Si124": [0.3, 0.84, -1.82], "O177": [-0.81, 0.16, -2.77], "O157": [1.79, 0.5, -2.32], "O162": [-0.71, 0.25, 2.94], "O166": [0.07, 2.45, -1.83], "O148": [1.26, 1.92, 2.18], "O168": [1.96, 2.76, -0.14], "Si142": [0.57, 1.13, 3.39], "O192": [-0.8, -2.56, -2.56], "Si138": [-1.48, -1.24, -3.21], "O158": [3.72, 0.06, -0.53], "Si126": [0.82, 3.57, -0.93], "Si127": [3.24, -0.14, -2.06], "O150": [-3.01, -0.97, 2.2], "Si119": [2.43, 2.68, 1.39], "O149": [-3.65, -1.5, -0.24]}}], "run_times": ["r²SCAN relaxation in our DFT code, 6 runs (207 to 208 atoms): 57 to 389 s each on 16 vCPUs (AMD EPYC, Intel Xeon).", "search of the defect's forms with the learned potential PET-MAD, 2 runs (207 atoms): 147 to 172 s each on 16 vCPUs (AMD EPYC).", "r²SCAN single point with a search for lower states in our DFT code, 2 runs (207 to 208 atoms): 110 to 113 s each on 16 vCPUs (AMD EPYC).", "r²SCAN rough single points on the proposed forms in our DFT code, 2 runs (207 atoms): 82 to 119 s each on 16 vCPUs (AMD EPYC, Intel Xeon).", "HSE06 relaxation in our DFT code (208 atoms): 292 s on 16 vCPUs (AMD EPYC).", "HSE06 single point with a search for lower states in our DFT code, 2 runs (207 to 208 atoms): 31 to 32 s each on one H200.", "HSE06 relaxation in our DFT code, 3 runs (207 atoms): 17 to 147 s each on one H200.", "HSE06 relaxation in our DFT code, 4 runs (207 atoms): 18 to 151 s each on one H100.", "HISS single point with a search for lower states in our DFT code (207 atoms): 51 s on one H200.", "HISS single point with a search for lower states in our DFT code, 2 runs (207 to 208 atoms): 64 to 71 s each on one H100.", "TASK single point with a search for lower states in our DFT code, 2 runs (207 to 208 atoms): 99 to 195 s each on 16 vCPUs (AMD EPYC, Intel Xeon).", "r²SCAN relaxation in our DFT code (207 atoms): 11 s on one H100.", "r²SCAN single point with a search for lower states in our DFT code (207 atoms): 12 s on one H100.", "HSE06 single point with a search for lower states in our DFT code (207 atoms): 34 s on one H100."]}